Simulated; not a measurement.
{"formula": "Y4Al4O11", "space_group": "P1", "property": "point defect", "of": {"defect": "Al vacancy", "site": ["Al", "1a", 0.0111, 0.5493, 0.7503]}, "method": {"name": "r²SCAN supercell at one k-point, searched from several starting structures in PBEsol, corrected for its size, and set against HSE06's band edges", "program": "VASP 6.6.1, with our DFT code for the band edges and the permittivity, and pydefect 0.10.1 for the correction"}, "notes": ["Only the nearest neighbours are listed, so longer bonds may be left out.", "The remaining notes are on the crystal's structure and ground state.", "The gap in r²SCAN is typically 20 to 30% too narrow, by our tests."], "caution": "Some of these results are doubtful; see the notes after them.", "structure": {"cell": {"a": 5.183, "b": 5.309, "c": 7.375, "alpha": 89.96, "beta": 89.92, "gamma": 89.84}, "sites": [["Y", "1a", 0, 0, 0], ["Y", "1a", 0.0222, 0.1017, 0.5], ["Y", "1a", 0.4956, 0.6001, 0.5039], ["Y", "1a", 0.5221, 0.4998, 0.0019], ["Al", "1a", 0.0102, 0.5513, 0.2509], ["Al", "1a", 0.0111, 0.5493, 0.7503], ["Al", "1a", 0.5112, 0.0492, 0.751], ["Al", "1a", 0.5113, 0.0505, 0.2516], ["O", "1a", 0.0941, 0.5709, 0.0002], ["O", "1a", 0.2194, 0.8424, 0.294], ["O", "1a", 0.2186, 0.8432, 0.707], ["O", "1a", 0.3032, 0.3432, 0.2966], ["O", "1a", 0.4267, 0.0738, 0], ["O", "1a", 0.5908, 0.0321, 0.5018], ["O", "1a", 0.7177, 0.7579, 0.7944], ["O", "1a", 0.7194, 0.7603, 0.2058], ["O", "1a", 0.8018, 0.2588, 0.7934], ["O", "1a", 0.8037, 0.2583, 0.2066], ["O", "1a", 0.9266, 0.531, 0.5004]], "relaxed_in": "r²SCAN", "starting_structure": "a calculated one from the Open Quantum Materials Database"}, "values": {"stable_charges": null, "transition_levels": null, "formation_energy_with_fermi_level_at_valence_band_top_eV": null, "formation_energy_with_fermi_level_in_mid_gap_eV": null}, "ground_state": {"method": "r²SCAN", "program": "our DFT code", "energy_above_hull_meV_per_atom": 82, "magnetic_order": "none"}, "notes_on_the_results": {"notes": ["Charges from +3 to −3 were calculated, in a supercell of 76 atoms whose images lie 10.4 Å apart. There, at one mean-value k-point, away from Γ, VASP relaxed 24 defect structures with PBEsol, and then, with r²SCAN, the best at each charge that the defect held. A relaxation stops, often at its first step in the second functional, once it is predicted to gain under 4 meV more in the first or 8 meV in the second, and that gain is counted. One that runs out of steps may have up to 50 meV left. The size correction (after Kumagai and Oba) uses a static permittivity of 17 to 21 by axis. Of three sites it is on the one that is lowest at a charge of +1, by 0.53 and 0.55 eV in PBEsol. Its other charges were started only there, and on another site its levels may differ. Of the four sites that Al has, only three were calculated.", "The band edges are HSE06's, by our DFT code, 2.8 eV apart. Aligned by the mean electrostatic potential, HSE06's valence-band top lies 0.32 eV below r²SCAN's, and its conduction-band bottom 0.23 eV above r²SCAN's, whose gap is 2.22 eV with the supercell's settings. Unless it is said below, a deep level stays put while those edges move, so its depth changes by that edge's shift.", "The defect's levels aren't settled, since at a charge of +2, +1 and −1 the whole cell rearranged. Started from the same rearrangement, the perfect supercell falls by 0.44 eV in PBEsol, so at the search's rough settings the crystal itself isn't stable.", "The study goes on without counting those runs of the defect, so none of the numbers below is settled. That leaves no calculated state at a charge of +2 and +1, though one there may be stable. It may lie far lower, so any formation energy below may be far too high, and any charge beyond those that were calculated is a guess. Started from the distortion around one of the defect's states, the perfect supercell falls by 0.44 eV in PBEsol, and each state's energy may hold a gain of that kind. As the Fermi level rises through the gap, the defect's charge goes from +3 to 0, then −2, then −3. (+3/0) isn't settled: at a charge of +2, a state that holds its electron may be missing. The charge of 0 may not be stable at all, since the state at a charge of +1 may lie lower. (0/−2) isn't settled: it comes out 1.12 eV above the valence-band top and 1.64 eV below the conduction-band bottom, but would move towards the trapped hole's level by as much as that one is too deep, divided by its change of charge. The crossing (0/−3) doesn't depend on that, and lies 1.24 eV above the valence-band top. (−2/−3) lies 1.47 eV above the valence-band top and 1.30 eV below the conduction-band bottom: its hole traps itself on and around one Y (one with 8 O neighbours). That comes from the closed shell's own orbital, counted from the band edge, which avoids the self-interaction that spreads such a carrier. This level moves with that edge, so HSE06's shift is no part of its depth. In our tests a carrier that spreads this far over its neighbours came out 0.2 to 0.3 eV too deep in a cell of the usual size.", "At a charge of 0, with one unpaired electron and 41% of the atoms' spin on four Y, one O atom nearby moves 2.7 Å away from the site, and then has 2 Al at 1.90 Å and 1 Y at 2.30 Å, while one other O atom moves 2.7 Å away from the site. At a charge of +3, one O atom nearby moves 2.7 Å away from the site, and then has 2 Al at 1.90 to 1.94 Å, while one other O atom moves 2.6 Å away from the site. At a charge of −3, its 5 nearest O (at first 1.90 to 1.92 Å away) move about 0.15 Å outwards. At a charge of −2 the defect has the trapped hole. 28% of its orbital is on one Y, with 32% in all on two more Y nearby. The first Y's 8 bonds to O, of 2.29 to 2.84 Å, shorten by between 0.00 and 0.09 Å. Farther out, one Al at 3.34 Å moves most, by 0.15 Å outwards.", "Formation energy, not settled: 0.61 eV with the Fermi level in mid-gap (0.85 eV at the valence-band top and −3.46 eV at the conduction-band bottom), under the conditions of growth that favour the defect most, with a chemical potential, counted from the element at 0 K, of −0.19 eV for Al, in equilibrium with solid YAl₂ from the Materials Project, solid Y₂O₃ from the Materials Project and solid YAlO₃ from the Materials Project. Where the energy is below zero, the defect would form until it had moved the Fermi level. These energies put the crystal 82 meV per atom above its competing phases of other formulas, so it is taken as level with them, which narrows the chemical potentials' range or fixes them.", "At a charge of −2 the defect can capture an electron from the conduction-band bottom, which frees 1.30 eV. Its luminescence isn't settled, since its levels aren't, so these numbers are only for information. The atoms then move, by 1.9 amu^½ Å in mass-weighted distance, and give 0.89 eV to phonons, so the emission peaks at 0.41 eV. Of that relaxation, 0.37 eV is the correction for the cell's size, mostly for the ions' polarisation beyond it. The motion and its forces are only those within the cell. By the forces that set off that motion, the phonons' mean energy is 57 meV, and so the Huang–Rhys factor is 16. That makes the band 0.53 eV wide at half its height in the cold, and 0.59 eV at 300 K. The two states' parabolas cross 0.05 eV up, which is the classical barrier to capture without light. Any error in HSE06's gap passes into these energies.", "At a charge of +2 and −1 at least one starting structure didn't settle, or rearranged the whole cell, and is left out.", "These further numbers aren't settled. States at a charge of +2, +1 and −1 aren't counted, since the whole cell rearranged. If they are counted, then by r²SCAN's own states, at +3, +2, +1, 0, −1, −2 and −3, without the trapped one, (+3/+2) lies 0.17 eV inside the valence band, (+2/0) lies 0.23 eV above the valence-band top, the metastable (+2/+1) lies 0.99 eV above the valence-band top, the uncounted state at a charge of +1 misses being stable by 0.76 eV and the uncounted state at a charge of −1 misses being stable by 0.17 eV. A rearranged cell's energy may include the 0.44 eV that the perfect supercell gains too."], "on_the_method": {"known_error": "This sort of defect wasn't checked systematically, but donors' levels deeper than 0.1 eV were 0.4 eV from measured ones on average, and anion vacancies' 0.6 eV; formation energies were 0.5 eV off for Schottky and Frenkel pairs, nearly all in halides, and a like calculation of neutral oxygen vacancies was 0.8 eV off."}}, "run_times": {"this_property": ["Our DFT code, r²SCAN single point (19 atoms, 48 k-points): 2 s on one H100 GPU.", "Our DFT code, HSE06 single point with band energies (19 atoms, 48 k-points, bands at 3 k-points): 2.4 min on 16 vCPUs (AMD EPYC).", "Our DFT code, r²SCAN single point with band energies (19 atoms, 96 k-points, bands at 4 k-points): 29 s on 4 vCPUs (Intel Xeon 6975P-C).", "Our DFT code, r²SCAN DFPT Γ-point phonons, permittivity and Born charges with their ground state (19 atoms, 72 k-points, further k-points of its own for the field's response): 58 s on 16 vCPUs (AMD EPYC).", "pydefect, finite-size charge corrections, 43 runs: 1 to 4 s each on 4 vCPUs (AMD EPYC), summing to 1.9 min.", "Its runs, timed or not, include those on the perfect crystal, and any on an element, but not those behind its hull of competing phases."]}}